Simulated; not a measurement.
{"property": "adsorption energy", "adsorbate": "BuSH", "adsorbate_name": "butanethiol", "adsorbate_formula": "C4H10S", "surface": "amorphous SiO₂ with 4.1 OH per nm²", "series": ["Adsorption of H2S and the thiols, RSH, on amorphous SiO₂ with 4.1 OH per nm², changing the group R", "Adsorption of butyl compounds, BuX, on amorphous SiO₂ with 4.1 OH per nm², changing the head group X", "Adsorption of BuSH on hydroxylated SiO₂, changing its form and face", "Adsorption of BuSH on the metals, nitrides and oxides that meet in selective deposition, changing the surface", "Adsorption of BuSH on amorphous SiO₂, changing how the surface is ended"], "definition": "The energy of the slab with one adsorbate, less those of the relaxed clean slab and the free adsorbate, so that a negative one means binding. It has no zero-point, thermal or spin–orbit term.", "method": "Plane-wave PAW DFT, with a dipole correction and Gaussian smearing of 0.01 eV, extrapolated to none. r²SCAN+rVV10 relaxed the slabs at a cutoff of 570 eV with the Γ point. rev-vdW-DF2, RPBE-D3, HSE06-D3 and ωB97M-V are self-consistent single points on those structures, at 510 eV (570 for ωB97M-V). D3 is the dftd3 library's, with zero damping for RPBE and Becke–Johnson damping for HSE06. The free adsorbate is in a box, at Γ, relaxed from a conformer that the learned potential OrbMol chose. The DFT code's cutoffs are the middle of a smooth edge, and its single points have its search for lower electronic states. The slab's runs have no spin, and that with the adsorbate was tested for a magnetic state.", "slab": "The slab was cut from a glass that the learned potential PET-MAD-S 1.6 quenched from the melt, and that r²SCAN+rVV10 relaxed to zero stress. Its lower part is held, and the cut bonds there are capped with H or OH. That potential chose which silanols to condense, and annealed the top, and r²SCAN+rVV10 then chose among several forms. Its cell has 60 O, 29 Si and 12 H, and one adsorbate on one side, which is 0.69 per nm².", "search": "The learned potential PET-MAD with D3 and another learned potential proposed poses from 240 starts and 48 further moves. DFT took a few steps in 10 trials, and went on to relax 4. The search was for the whole molecule, and didn't look for its reactions, whose products may lie much lower. Starts were put in contact, so a barrier may lie between the gas and a structure here.", "known_errors": "Against 14 measured energies of small molecules on hydroxylated silica, r²SCAN+rVV10 failed our check. It missed them by 0.51 eV on average (95% of their mean), mostly binding too strongly, and changes between like cases by 0.30 eV (326%). The other methods' errors in the energies were 83% in rev-vdW-DF2, 78% in RPBE-D3, 101% in HSE06-D3 and 93% in ωB97M-V. All but one of those cases set a powder against the best site of a small patch of glass, which has deep hollows and strained Si. They leave out additions across a Si–O bond, by a rule made after the first results. On quartz, the one crystal, r²SCAN+rVV10's error was 5%. In 76 adsorptions of molecules on silicon and, less often, its oxide and nitride, mostly weak ones, the mean differences from our values corrected to CCSD(T) were 8% (0.05 eV) for r²SCAN+rVV10, 10% for rev-vdW-DF2, 12% for ωB97M-V, 15% for RPBE-D3 and 17% for HSE06-D3. In 70 random cases, two searches that were at least as thorough as this one differed by over 0.05 eV in five (by up to 1.2 eV, or about 50%), and in a sixth only one of them found a minimum with the molecule whole. So a lower structure is missed in a few per cent or more. In 25 cases, 1.3 to 2 times the area moved the energy by 0.02 eV on average (1%), and 0.19 at most. In 27 cases on nine crystalline faces, a slab half as thick again moved it by 0.01 eV on average (1%) and 0.08 at most, but on rutile TiO₂(110) the thickness moved it by up to 0.3 eV (12%). ", "notes": ["This is one patch of 1.5 nm² of one glass, whose sites differ from each other and from other patches'. It has strained small rings, and hollows about 5 Å deep.", "The energies here count from a higher, metastable form."], "adsorption_energy_eV": {"r²SCAN+rVV10": -0.94, "rev-vdW-DF2": -0.9, "RPBE-D3": -0.87, "HSE06-D3": -1.03, "ωB97M-V": -0.94}, "agreement": "The 5 functionals agree on the sign. They span 0.16 eV, or 17% of r²SCAN+rVV10's value.", "log10_of_the_desorption_rate_per_s": {"about": "Only an estimate, which takes the binding energy for the barrier. Its prefactor of 1e16 per second is assumed, and could be off by two or three powers of ten. Each 0.1 eV of error in the energy is about another, and r²SCAN+rVV10 mostly binds too strongly, so the true rate is probably higher, and may lie outside the range. A reaction may come first.", "150 °C": {"r²SCAN+rVV10": 5, "range_over_the_functionals": [4, 6]}, "300 °C": {"r²SCAN+rVV10": 8, "range_over_the_functionals": [7, 8]}}, "in_r²SCAN+rVV10": {"geometry": {"about": "A bond here is a distance within 0.4 Å of the sum of two covalent radii, or 0.3 Å with H.", "binding": "No atom of it is within bonding distance of the surface. It accepts 2 hydrogen bonds.", "hydrogen_bonds_ang": [{"surface O–H···S": 2.18}, {"surface O–H···S": 2.37}], "height_of_its_lowest_C_over_the_outermost_O_ang": -1.57, "largest_move_in_the_slab_but_for_H_ang": {"O": 0.34}, "shortest_distance_to_its_periodic_images_ang": 7.9}, "parts_of_the_energy_eV": {"straining_the_slab": 0.11, "straining_the_adsorbate": 0.01, "joining_the_two_in_those_shapes": -1.06}, "rVV10's_term_within_the_whole_eV": -0.44, "bader_charges_e": {"net_on_the_adsorbate's_atoms": 0.09, "at_its_closest_bonds_before_and_after": {"surface H (which had bonds to 1 O)": [0.62, 0.62], "adsorbate S (which had bonds to 1 C and 1 H)": [0.0, -0.05]}}, "dipole_of_the_free_adsorbate_debye": 1.87, "shift_of_the_vacuum_level_on_adsorption_eV": -0.16, "other_relaxed_structures": [{"binding": "No atom of it is within bonding distance of the surface. It accepts 1 hydrogen bond.", "energy_from_the_same_zero_eV": -0.89}, {"binding": "No atom of it is within bonding distance of the surface. It donates 1 hydrogen bond and accepts 1 hydrogen bond.", "energy_from_the_same_zero_eV": -0.86}], "structure": {"about": "In Å, from the slab's nearest atom, with z along the outward normal.", "cell_ang": [[12.048, 0.0, 0.0], [-0.184, 12.041, 0.0], [0.0, 0.0, 32.0]], "adsorbate": ["C 5.20 0.20 -1.67", "C 4.40 -1.07 -1.42", "C 3.23 -0.81 -0.47", "C 2.38 -2.04 -0.26", "S 0.97 -1.75 0.86", "H 4.58 0.99 -2.09", "H 5.62 0.58 -0.73", "H 6.02 0.01 -2.35", "H 5.04 -1.84 -0.99", "H 4.02 -1.46 -2.37", "H 3.62 -0.46 0.49", "H 2.61 0.00 -0.86", "H 2.96 -2.88 0.13", "H 1.91 -2.37 -1.19", "H 1.66 -1.40 1.96"], "nearest_atoms_of_the_slab": ["H 0.00 0.00 0.00", "H -0.41 -3.54 0.14", "O 7.44 -2.10 -2.75", "O 8.23 1.21 -3.09", "O 1.98 -0.28 -3.62", "O 2.26 2.32 -2.54", "O 7.41 2.62 -0.92", "O 7.62 -2.05 -0.10", "O 6.55 -4.11 -1.30", "H 7.85 -1.11 -0.23", "O 2.24 -2.94 -4.04", "O 4.42 2.18 -4.68", "Si 7.71 -2.99 -1.39", "O 8.63 0.32 -0.62", "O -0.45 -4.24 -0.52", "Si 8.53 1.66 -1.54", "O -0.72 0.54 -0.38", "Si 1.46 1.27 -3.51", "Si 1.59 -1.54 -4.60", "O -1.02 -3.04 -2.85", "H 7.35 3.56 -1.14", "O 6.70 3.15 -3.78", "Si 5.25 3.55 -4.35", "Si 7.95 2.23 -4.30", "O -0.04 1.29 -2.88", "Si 7.91 -2.43 -4.26", "O 0.45 2.92 -0.83", "O 3.25 -5.26 -2.99"]}}, "orbital_levels_from_the_vacuum_eV": {"about": "A thin slab's edges differ from a thick crystal's, and may be those of either face. An empty level within 1.2 eV of the vacuum is left out.", "r²SCAN+rVV10": {"clean_slab_over_the_whole_zone": {"highest_filled": -8.15, "lowest_empty": -1.94}, "free_adsorbate": {"highest_filled": -5.72}, "with_the_adsorbate_on_the_mesh": {"highest_filled": -6.98, "lowest_empty": -1.74, "shares_of_those_on_the_adsorbate": [0.84, 0.08]}}, "HSE06": {"clean_slab_over_the_whole_zone": {"highest_filled": -9.09, "lowest_empty": -1.75}, "free_adsorbate": {"highest_filled": -6.34}, "with_the_adsorbate_on_the_mesh": {"highest_filled": -7.57, "lowest_empty": -1.5, "shares_of_those_on_the_adsorbate": [0.84, 0.07]}}}, "runs_below": "They are those on the slab with its adsorbate, and any that ran out of memory. The references' had like inputs, and are left out with their warnings. The first steps were stopped after six on purpose, which the DFT code can call a failure.", "run_times": ["relaxations with a learned potential, and not DFT (116 atoms): 54 s on one shared H100.", "search for poses with the learned potential PET-MAD-S 1.6.0 and D3 (116 atoms): 1,602 s on 16 vCPUs (AMD EPYC).", "r²SCAN+rVV10 first steps from several poses in the DFT code, 3 runs (116 atoms): 185 to 342 s each on 8 vCPUs (AMD EPYC).", "r²SCAN+rVV10 relaxation, 4 runs (116 atoms): 34 to 149 s each on 8 vCPUs (AMD EPYC).", "r²SCAN+rVV10 single point, 3 runs (116 atoms): 149 to 242 s each on 8 vCPUs (AMD EPYC).", "rev-vdW-DF2 and RPBE single points (116 atoms): 45 s on 8 vCPUs (AMD EPYC).", "HSE06 single point (116 atoms): 17 s on one H100.", "ωB97M-V single point (116 atoms): 21 s on one H200."]}